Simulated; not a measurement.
{"formula": "Ag3AsSe4", "space_group": "Pmn2_1", "property": "point defect", "of": {"defect": "interstitial H"}, "method": {"name": "r²SCAN+rVV10 supercell at one k-point, searched from several starting structures in PBEsol, corrected for its size, and set against HSE06's band edges", "program": "VASP 6.6.1, with our DFT code for the band edges and the permittivity, and pydefect 0.10.1 for the correction"}, "notes": ["Only its likeliest places were calculated, so a lower one may have been missed. Only the nearest neighbours are listed, so longer bonds may be left out.", "The remaining notes are on the crystal's structure and ground state.", "r²SCAN+rVV10 puts Cu's and Ag's filled d levels too high, so such a compound's gap is typically 0.6 to 1.1 eV too narrow, and can close."], "caution": "Some of these results are doubtful; see the notes after them.", "structure": {"cell": {"a": 7.97, "b": 7.409, "c": 6.664}, "sites": [["Ag", "2a", 0, 0.1627, 0], ["Ag", "4b", 0.2001, 0.2792, 0.3701], ["As", "2a", 0, 0.7996, 0.3993], ["Se", "2a", 0, 0.0755, 0.5756], ["Se", "2a", 0, 0.8132, 0.0466], ["Se", "4b", 0.2354, 0.6292, 0.4978]], "relaxed_in": "r²SCAN+rVV10", "starting_structure": "a guess, made by putting other elements into another crystal's structure, and relaxing or resizing it with learned potentials"}, "values": {"stable_charges": null, "transition_levels": null, "formation_energy_with_fermi_level_at_valence_band_top_eV": null, "formation_energy_with_fermi_level_in_mid_gap_eV": null}, "ground_state": {"method": "r²SCAN+rVV10", "program": "our DFT code", "energy_above_hull_meV_per_atom": 39, "magnetic_order": "none"}, "notes_on_the_results": {"notes": ["Charges from +1 to −1 were calculated, in a supercell of 48 atoms whose images lie 10.0 Å apart. There, at one mean-value k-point, away from Γ, VASP relaxed 13 defect structures with PBEsol, and then, with r²SCAN+rVV10, the best at each charge that the defect held. A relaxation stops, often at its first step in the second functional, once it is predicted to gain under 4 meV more in the first or 8 meV in the second, and that gain is counted. One that runs out of steps may have up to 50 meV left. The size correction (after Kumagai and Oba) uses a static permittivity of 11.7 to 12.9 by axis, from our DFT code's perturbation theory with r²SCAN. That functional gives this crystal a direct gap of only 0.43 eV, so the permittivity is a rough one, from a coarse k-mesh that avoids the points of high symmetry.", "The band edges are HSE06's, by our DFT code, 0.9 eV apart. Aligned by the mean electrostatic potential, HSE06's valence-band top lies 0.37 eV below r²SCAN+rVV10's, and its conduction-band bottom 0.25 eV above r²SCAN+rVV10's, whose gap is 0.31 eV with the supercell's settings. Unless it is said below, a deep level stays put while those edges move, so its depth changes by that edge's shift.", "The defect's levels aren't settled, since at a charge of −1 the whole cell rearranged. Started from the same rearrangement, the perfect supercell gains nothing that matters in PBEsol, so the rearrangement is the defect's own, and reaches too far for this cell.", "The study goes on without counting those runs of the defect, so none of the numbers below is settled. As the Fermi level rises through the gap, the defect's charge goes from +1 to −1. (+1/−1) lies 0.56 eV above the valence-band top and 0.36 eV below the conduction-band bottom. It takes more than one electron at once, but there the charge 0 lies 0.08 eV higher, so near that a negative U isn't shown. A missing state could only deepen the donor level.", "At a charge of +1, it has 1 Se at 1.48 Å, and one Ag atom has moved 1.2 Å away from it. At a charge of −1, it has 1 Se at 1.50 Å, and one Se atom has moved 0.8 Å towards it.", "Formation energy, not settled: 1.31 eV with the Fermi level in mid-gap (0.85 eV at the valence-band top and 1.05 eV at the conduction-band bottom), under the conditions of growth that favour the defect most, with a chemical potential, counted from the element at 0 K, of −0.71 eV for H, in equilibrium with H₂ gas at 1000 K and 1 bar. From H₂ gas at 1000 K and 1 bar, whatever else that would form, H⁺ costs 0.85 eV with the Fermi level at the valence-band top.", "At a charge of −1 the defect can capture a hole from the valence-band top, which frees 0.48 eV. Its luminescence isn't settled, since with the atoms held the charge of 0 didn't stay on the defect, so these numbers are only for information. The atoms then rearrange, by 23.1 amu^½ Å in mass-weighted distance, and give 0.21 eV to phonons, so the emission peaks at 0.28 eV. An atom moves by 1.5 Å or more, so that distance is too long if a like site lies nearer. By the forces that set off that motion, the phonons' mean energy is 16 meV, and so the Huang–Rhys factor is 13. That makes the band 0.14 eV wide at half its height in the cold, and 0.25 eV at 300 K. The two states' parabolas cross 0.09 eV up, which is the classical barrier to capture without light. Any error in HSE06's gap passes into these energies. This capture is at the level (0/−1), 0.48 eV above the valence-band top and 0.44 eV below the conduction-band bottom. That isn't among the levels above, since the state at a charge of 0 misses being stable by 0.08 eV where it comes nearest. In that state, with one unpaired electron and 57% of the atoms' spin on two Se and one As, it has 1 Se at 1.48 Å, and one Ag atom has moved 1.2 Å away from it.", "At a charge of +1 and −1 at least one starting structure didn't settle, or rearranged the whole cell, and is left out.", "These further numbers aren't settled. Another state at a charge of −1 isn't counted, since the whole cell rearranged. If it is counted, then by r²SCAN+rVV10's own states, at +1, 0 and −1, the uncounted state at a charge of −1 misses being stable by 0.22 eV.", "The remaining notes are on the crystal's structure and ground state.", "An estimate puts this formula's other structure higher. It rests on a stored DFT result in our DFT code's r²SCAN, shifted by a fit to the scale of our DFT code's r²SCAN+rVV10. Only the shift depends on a structure that a learned potential relaxed."], "on_the_method": {"known_error": "This sort of defect wasn't checked systematically, but donors' levels deeper than 0.1 eV were 0.4 eV from measured ones on average, and anion vacancies' 0.6 eV; formation energies were 0.5 eV off for Schottky and Frenkel pairs, nearly all in halides, and a like calculation of neutral oxygen vacancies was 0.8 eV off."}}, "run_times": {"this_property": ["Our DFT code, r²SCAN single point, 2 runs (16 atoms): 28 s (36 k-points) and 65 s (120 k-points) on 4 vCPUs (AMD EPYC).", "Our DFT code, r²SCAN single point with band energies (16 atoms, 72 k-points, bands at 94 k-points): 37 s on 16 vCPUs (AMD EPYC).", "Our DFT code, r²SCAN single point with band energies (16 atoms, 72 k-points, bands at 11 k-points): 51 s on 4 vCPUs (AMD EPYC).", "Our DFT code, HSE06 single point with band energies (16 atoms, 54 k-points, bands at 2 k-points): 5.8 min on 16 vCPUs (AMD EPYC).", "Our DFT code, HSE06 single point (16 atoms, 54 k-points): 5.5 min on 16 vCPUs (AMD EPYC).", "Our DFT code, r²SCAN single point with band energies (16 atoms, 54 k-points, bands at 4 k-points): 28 s on 4 vCPUs (AMD EPYC).", "Our DFT code, r²SCAN DFPT permittivity and Born charges with their ground state (16 atoms, 36 k-points): 11 min on 16 vCPUs (AMD EPYC).", "Our DFT code, r²SCAN DFPT Γ-point phonons with their ground state (16 atoms, 36 k-points): 92 min on 16 vCPUs (AMD EPYC).", "pydefect, finite-size charge corrections, 15 runs: 2 s each on 4 vCPUs (AMD EPYC), summing to 30 s.", "Its runs, timed or not, include those on the perfect crystal, and any on an element, but not those behind its hull of competing phases."]}}